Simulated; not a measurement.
{"formula": "Cs2RbTaTe4", "space_group": "I-42m", "property": "band gap", "method": {"name": "HSE06, without phonons or spin–orbit coupling, but for the values that name the coupling", "program": "dft", "known_error": "In our tests on 150 semiconductors to which it gave 1 to 4 eV, HSE06 missed the measured gap by 0.3 eV on average, and was up to about 1 eV too narrow in ionic ones."}, "notes": ["The change that spin–orbit coupling makes to the gap is from HSE06 made self-consistent with it.", "In our tests on 16 gaps under 4 eV, HSE06 with the coupling was 0.2 eV narrower than measured on average, and it can be 1 eV narrower in an ionic crystal.", "Coordinates of k are in the reciprocal axes of the conventional cell."], "values": {"band_gap_eV": 2.11, "gap_type": "direct", "valence_top_at": "zone-boundary point k = (1, 0, 0)", "conduction_bottom_at": "zone-boundary point k = (1, 0, 0)", "least_direct_gap_eV": 2.11, "band_gap_with_spin_orbit_eV": 1.95, "least_direct_gap_with_spin_orbit_eV": 1.95}, "structure": {"cell": {"a": 9.1, "c": 8.7}, "sites": [["Cs", "4c", 0, 0.5, 0], ["Rb", "2a", 0, 0, 0], ["Ta", "2b", 0, 0, 0.5], ["Te", "8i", 0.1664, 0.1664, 0.3261]], "relaxed_in": "r²SCAN+rVV10", "starting_structure": "a calculated one from the Open Quantum Materials Database"}, "ground_state": {"method": "r²SCAN+rVV10", "program": "dft", "energy_above_hull_meV_per_atom": 55, "band_gap_eV": 1.68, "band_gap_with_spin_orbit_eV": 1.53, "magnetic_order": "none"}, "run_times": {"this_property": ["HSE06 single point with band energies (8 atoms, 3×3×3 k-mesh, bands at 4 k-points): 29 s on 16 vCPUs (AMD EPYC).", "HSE06 single point (8 atoms, 16 k-points): 8 s on 16 vCPUs (AMD EPYC).", "HSE06+SOC single point (8 atoms, 16 k-points): 64 s on 16 vCPUs (AMD EPYC).", "Together these used 27 vCPU-minutes."]}}